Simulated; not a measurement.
{"formula": "Rb2Sn(IO3)6", "space_group": "R-3", "property": "dielectric response", "method": {"name": "r²SCAN perturbation theory, at 0 K", "program": "dft", "known_error": "In our tests against measurements, in r²SCAN, electronic permittivities of main-group and closed-shell compounds were typically 4% too high (65 crystals), and static ones under 20 were 4% off (85, mostly measured at room temperature)."}, "notes": ["The indices and the reflectance, at normal incidence, hold well below the gap and above the vibrations, and the polarisability is by Clausius and Mossotti's relation. A single permittivity is a mean over directions, and the single index and the reflectance follow from the mean electronic permittivity. The principal indices are listed lowest first, and the birefringence is their spread.", "Tensors have x along a and y in the plane of a and b, and a Born tensor is that of the atom at its site's listed position, with a row for each direction of the field. An element's sites are numbered in the structure's order.", "The listed frequencies are harmonic, at Γ and transverse, with each degenerate set given once. Stability away from Γ wasn't calculated.", "The values leave out spin–orbit coupling.", "The remaining notes are on the crystal's structure and ground state.", "The gap in r²SCAN is typically 20 to 30% too narrow, by our tests."], "structure": {"cell": {"a": 11.523, "c": 11.563}, "sites": [["Rb", "6c", 0, 0, 0.334], ["Sn", "3a", 0, 0, 0], ["I", "18f", 0.0177, 0.4033, 0.7786], ["O", "18f", 0.043, 0.5733, 0.3588], ["O", "18f", 0.0637, 0.1589, 0.1116], ["O", "18f", 0.0669, 0.5433, 0.1223]], "relaxed_in": "r²SCAN", "starting_structure": "a calculated one from the Materials Cloud three-dimensional crystals database, as copied in the data set Massive Atomic Diversity"}, "values": {"static_permittivity": 11.2, "electronic_permittivity": 3.73, "ionic_permittivity": 7.47, "refractive_index": 1.93, "principal_refractive_indices": [1.922, 1.922, 1.946], "birefringence": 0.023, "reflectance_below_the_gap": 0.101, "electronic_polarisability_Å3_per_formula_unit": 50.4, "static_permittivity_tensor": [[11.3, 0, 0], [0, 11.3, 0], [0, 0, 11.0]], "electronic_permittivity_tensor": [[3.7, 0, 0], [0, 3.7, 0], [0, 0, 3.79]], "born_charges_e": [{"site": "Rb", "mean": 1.33, "tensor": [[1.39, 0, 0], [0, 1.39, 0], [0, 0, 1.21]]}, {"site": "Sn", "mean": 5.0, "tensor": [[5.49, -0.53, 0], [0.53, 5.49, 0], [0, 0, 4.02]]}, {"site": "I", "mean": 4.02, "tensor": [[3.65, 1.26, -0.13], [0.83, 4.08, 0.29], [0.05, -0.81, 4.34]]}, {"site": "O1", "mean": -1.64, "tensor": [[-0.99, 0.07, -0.25], [-0.1, -1.27, -0.5], [-0.66, 0.28, -2.67]]}, {"site": "O2", "mean": -1.9, "tensor": [[-1.36, 0.45, 0.14], [1.13, -3.08, -0.52], [0.33, -0.45, -1.27]]}, {"site": "O3", "mean": -1.75, "tensor": [[-1.94, 0.94, 0.64], [0.67, -1.84, -0.39], [0.86, -0.51, -1.47]]}], "infrared_active_frequencies_cm-1": [63, 71, 90, 100, 107, 113, 127, 137, 152, 181, 190, 210, 267, 282, 302, 317, 355, 384, 430, 449, 697, 718, 738, 760, 796, 809], "permittivity_that_each_adds": [1.21, 1.48, 0.35, 1.01, 0.02, 0.03, 0.27, 0.01, 0.77, 0.06, 0.01, 0.14, 0.01, 0.33, 0.08, 0.26, 0.32, 0.06, 0.13, 0.07, 0.5, 0.03, 0.29, 0.03, 0.02, 0.0], "other_optical_frequencies_cm-1": [51, 62, 80, 85, 95, 105, 119, 133, 144, 165, 170, 197, 248, 257, 309, 338, 349, 359, 422, 424, 649, 739, 765, 767, 821, 823], "highest_polar_longitudinal_frequency_cm-1": 834}, "ground_state": {"method": "r²SCAN", "program": "dft", "energy_above_hull_meV_per_atom": 0, "magnetic_order": "none"}, "notes_on_the_results": {"notes": ["Of the 7.47 that the ions add to the mean permittivity, 1.48 comes from the vibration at 71 cm⁻¹ (kinetic energy 42% Rb, 35% I and 20% O), 1.21 from that at 63 cm⁻¹ (48% Rb and 35% O) and 1.01 from that at 100 cm⁻¹ (40% I, 29% O, 17% Rb and 14% Sn). The polar vibrations' mean frequency, weighted by what each adds and taken over inverse squares, is 96 cm⁻¹.", "The lowest optical vibration's kinetic energy is 67% I and 32% O, and the highest one's 90% O.", "The structure's symmetry forbids piezoelectricity."]}, "run_times": {"this_property": ["r²SCAN DFPT Γ-point phonons, permittivity and Born charges with their ground state (27 atoms, 3×3×3 k-mesh, further k-points of its own for the field's response): 61 s on 16 vCPUs (AMD EPYC)."]}}